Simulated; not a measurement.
{"formula": "IrSF", "space_group": "R3m", "property": "refractive index and optical absorption", "method": {"name": "r²SCAN+rVV10 by independent particles, moved to HSE06's gap, without excitons, local fields, phonons or spin–orbit coupling", "program": "dft", "known_error": "In our tests on 54 crystals with direct gaps over 1.2 eV, it missed the refractive index measured below the gap by 3% on average, while Abbe numbers were about a quarter too high, and absorption near the edge was often only half the measured."}, "notes": ["Local fields would lower the index and the absorption most for light polarised perpendicular to its layers. In our tests on four layered semiconductors, that index less the one within the layers was 0.2 to 0.6 too high, so a large birefringence may be half the real one, and a small one many times too small or of the wrong sign. If p, d or f levels of Ir form a band edge, spin–orbit coupling mixes them, which can brighten a weak or forbidden transition, though not one that parity forbids.", "The onsets share the error of HSE06's gap. We have no test on such crystals, and in our tests on nine compounds of Pd, Pt or Ir without moments, none an oxide, fluoride or chloride, HSE06 missed the measured gap by 0.3 eV on average, either way.", "Coordinates of k are in the reciprocal axes of the conventional cell.", "The remaining notes are on the crystal's structure and ground state.", "In our tests on compounds of Rh, Ir, Pd, Pt or Au with oxygen or a halogen, the gap in r²SCAN+rVV10 was typically 30 to 50% narrower than HSE06's, which may itself be too wide.", "With spin–orbit coupling a gap in r²SCAN+rVV10 is usually too narrow, so it needn't be nearer the real one than the gap without."], "caution": "Some of these results are doubtful; see the notes after them.", "values": {"refractive_index_at_long_wavelengths": 2.76, "electronic_permittivity": 7.63, "refractive_index_at_589_nm": 3.01, "refractive_index_at_589_nm_by_polarisation": {"across c": 3.3, "along c": 2.33}, "birefringence_at_long_wavelengths": 0.76, "birefringence_at_589_nm": 0.969, "abbe_number": null, "onset_of_direct_absorption_at_1_per_μm_eV": 3.31, "onset_above_band_gap_eV": 0.96, "onset_of_direct_absorption_at_10_per_μm_eV": 3.45, "direct_absorption_at_589_nm_per_μm": 0, "efficiency_of_an_ideal_solar_cell_0.5_μm_thick_by_direct_absorption_percent": 1.4}, "structure": {"cell": {"a": 3.341, "c": 14.657}, "sites": [["Ir", "3a", 0, 0, 0], ["S", "3a", 0, 0, 0.2557], ["F", "3a", 0, 0, 0.7481]], "relaxed_in": "r²SCAN+rVV10", "starting_structure": "a calculated one from the Alexandria database"}, "ground_state": {"method": "r²SCAN+rVV10", "program": "dft", "energy_above_hull_meV_per_atom": 31, "magnetic_order": "none"}, "notes_on_the_results": {"notes": ["Every transition is moved up by 0.95 eV, which makes the least direct gap 3.30 eV, as in HSE06. The band gap in HSE06 is 2.34 eV, and without phonons nothing is absorbed between the two.", "The transition across r²SCAN+rVV10's least direct gap, at a point near k = (0.28, 0, 0.8), is weak: its Kane energy 2|p|²/m is 0.28 eV, as a mean over polarisations (0.22 across c and 0.41 along c). No transition at that point up to 3.0 eV higher has a mean Kane energy of 1 eV.", "The polarisations' onsets lie close together: their spread, from where one reaches 1 per μm to where all do, is 0.01 eV.", "Up to 10 eV, the mean ε₂, smoothed by 0.1 eV, has 5 peaks, of which the lowest in energy and the most prominent are 19 at 3.7 eV, 10 at 4.6 eV, 7.9 at 7.4 eV and 13 at 8.5 eV.", "The mean index rises by 0.2385 from 656 to 486 nm, for an Abbe number of 8.4, which doesn't count, since with phonons the crystal would absorb some of that light across its indirect gap.", "Sunlight (AM1.5G) offers 8.3 mA/cm² above the band gap of 2.34 eV, of which a film 500 nm thick on a mirror, with no reflection at its front, absorbs 0.8 by direct transitions. With only the radiative loss of a perfect absorber with that gap, a film's efficiency would be 1.4%. With so indirect a gap a real film also absorbs with a phonon's help, as silicon does, and could be far more efficient.", "Spin–orbit coupling, which is left out, narrows the least direct gap by 0.63 eV, and may move the onsets by as much. A solar cell's efficiency could be far from this one."]}, "run_times": {"this_property": ["HSE06 single point with band energies (3 atoms, 320 k-points, bands at 5 k-points): 13 s on 16 vCPUs (AMD EPYC).", "r²SCAN+rVV10 single point with independent-particle optics (3 atoms, 432 k-points, 31 bands, k·p interpolation between the k-points): 19 s on 4 vCPUs (AMD EPYC).", "r²SCAN+rVV10 single point with independent-particle optics (3 atoms, 432 k-points, 1 k-point for the optics, 11 empty bands): 10 s on 4 vCPUs (AMD EPYC).", "Together these used 5.4 vCPU-minutes."]}}